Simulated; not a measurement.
{"fragment": "Ru(cyclo[CCHCHCHCH])", "formula": "RuC5H4", "face": "CsCl-type RuSi(110)", "about": "Part of a network of reactions for the thermal atomic layer deposition of RuSi on itself. The slab was cut from the crystal at rev-vdW-DF2's lattice (a = 2.931 Å), and is 6.3 Å thick, with its lowest 50% of atoms held and Ru and Si outermost. In rev-vdW-DF2 it had the lowest surface energy of 8 endings of 5 low-index faces that aren't polar, each in its smallest cell, at chemical potentials midway between those of the film's equilibria with its two neighbouring solids. In rev-vdW-DF2's tests of this slab with Cl, CO and an adatom, a finer k-mesh than the energies' moved an energy of adsorption by up to 0.03 eV (1.5%), a wider cell (where the site was the same) by 0.02 eV (1.1%), and more held layers by 0.04 eV (2.2%), where the percentages are of those energies' mean size. The film is taken to be this form of the crystal, though it may grow in another, or be amorphous.", "method": "Plane-wave PAW DFT. rev-vdW-DF2 made the structures and vibrations, from starts that learned potentials proposed, and r²SCAN+rVV10, optB88-vdW and RPBE are single points on those structures. optB88-vdW is close kin to rev-vdW-DF2, so their agreement shows little, and RPBE has no dispersion, so it binds large fragments too weakly. A star marks what is adsorbed. Each fragment is alone in its cell on a clean face, where a film that grows is crowded and rough. Energies are electronic, with no zero-point energy unless they say so. The slab is Ru32Si32, with its lowest 32 atoms held, in a cell of 0.97 nm² by 25 Å, with a dipole correction. Its k-mesh is 2×2 shifted for structures and 3×3 for energies, which are extrapolated from a Gaussian smearing of 0.2 eV. Each energy had a search for lower electronic states. rev-vdW-DF2's also tested for a magnet, and the other methods have spin only where it found one. Free molecules and solids were relaxed in rev-vdW-DF2 too, in cells and meshes of their own, and each method has one cutoff for them and the slab. Atoms count as bonded within 1.22 times the sum of their covalent radii plus 0.1 Å, and hollows of different stacking aren't told apart. Wavenumbers are with the slab held still, so by the reduced mass the stretch of a bond to one of its atoms is too low, by up to about half where that atom is much the lighter.", "search": "The learned potential PET-MAD relaxed 112 starts, which were made by docking it at random sites. It then tried 96 changes to the lowest. Another learned potential relaxed 144 more starts. DFT relaxed 3 of the proposed structures.", "known_errors": ["Against 9 binding energies of H, O and small molecules on Ru, Rh and Ir, derived from measurements, the mean absolute error was 0.33 eV (29% of the mean size) in rev-vdW-DF2, 0.49 (43%) in r²SCAN+rVV10, 0.33 (29%) in optB88-vdW and 0.29 (25%) in RPBE. In rev-vdW-DF2, all of them were too strong. RPBE's error is mostly that of NH₃ and two alkanes, which it binds too weakly or not at all. In rev-vdW-DF2, 7 differences between them of over 0.2 eV (0.61 on average) were 25% off, and 100% had the right sign. So rev-vdW-DF2 missed our pass mark (0.2 eV and 25%, with differences under 50% off and 85% right in sign). Trends between faces are barely tested. No measured case had a halogen, a precursor or a large ligand, or was on Mo or a compound.", "In all 26 whole reactions that were checked against tabulated enthalpies (of metal halides, carbonyls and RuO₄), all four methods put the way from the gaseous precursor to the film too far uphill, by a mean 1.6 to 1.9 eV a molecule (47% to 57% of the mean size). Their spread doesn't show this error, and how it's shared among the steps is unknown.", "A random 75 early fragments were searched again, about three times as hard and from another seed. In rev-vdW-DF2 that found a state over 0.1 eV lower (3% of a mean formation energy) in 6 of them, by at most 0.8 eV. The larger ones among them had had about 50 to 65 starts on PET-MAD, where later ones have 112."], "formation_energy_eV": {"reaction": "Ru(solid) + 5 CH4(g) → Ru(cyclo[CCHCHCHCH])* + 8 H2(g)", "rev-vdW-DF2": 6.25, "r²SCAN+rVV10": 6.89, "optB88-vdW": 6.29, "RPBE": 7.58, "range": "1.33 eV, 20% of their mean size (0.64 eV without RPBE)", "signs": "agree"}, "in_rev-vdW-DF2": {"bonded": "Ru to 2 Ru and 2 Si; C to 1 Ru", "bonds_to_the_slab_Å": {"Ru1–Si(s)": [2.41, 2.42], "Ru1–Ru(s)": [2.51, 2.89], "C2–Ru(s)": [2.08]}, "own_bonds_Å": {"Ru1–C2": 2.14, "Ru1–C3": 2.2, "C2–C3": 1.46, "Ru1–C5": 2.26, "C3–C5": 1.43, "Ru1–C7": 2.26, "C5–C7": 1.43, "Ru1–C9": 2.2, "C2–C9": 1.46, "C7–C9": 1.43}, "bader_charge_e": -0.27, "bader_charges_e": {"Ru1": 0.06, "C2": -0.24, "C3": -0.1, "C5": -0.1, "C7": -0.1, "C9": -0.1}, "work_function_eV": {"clean": 5.14, "with_it": 4.11}, "d_band_centre_of_the_bonded_atoms_when_clean_eV": -1.33, "largest_move_of_a_slab_atom_Å": 0.24, "wavenumbers_cm-1": "86 100 150 153 192 234 337 356 421 546 622 792 793 811 841 877 891 988 1010 1040 1087 1146 1258 1298 1364 1382 3096 3100 3133 3146", "poses_and_their_eV_above_it_on_the_structures_mesh": [["Ru to 2 Ru and 2 Si; C to 1 Ru", 0.0], ["Ru to 2 Ru and 2 Si; C to 1 Ru", 0.38]], "structure_Å": "Ru1 0.00 0.00 1.67; C2 -1.72 1.21 2.07; C3 -0.59 1.82 2.76; H4 -0.18 2.80 2.53; C5 -0.08 0.91 3.74; H6 0.79 1.08 4.37; C7 -0.90 -0.25 3.73; H8 -0.77 -1.13 4.35; C9 -1.92 -0.06 2.74; H10 -2.71 -0.78 2.51; Si(s) 0.76 1.56 -0.01; Si(s) -1.21 -1.22 -0.02; Ru(s) -1.92 1.36 0.00; Ru(s) 1.45 -1.02 -0.11"}, "run_times": ["a search for a fragment's poses with the learned potential PET-MAD (74 atoms): 497 s on 16 vCPUs (AMD EPYC).", "relaxations with a learned potential, and not DFT (74 atoms): 28 s on one shared H100.", "rev-vdW-DF2 relaxation of a slab, 4 runs (64 to 74 atoms): 22 to 146 s each on 16 vCPUs (AMD EPYC, Intel Xeon).", "rev-vdW-DF2 single point on a slab, with a search for lower electronic states, 3 runs (64 to 74 atoms): 13 to 164 s each on 16 vCPUs (AMD EPYC).", "r²SCAN+rVV10 single point on a slab, with a search for lower electronic states, 2 runs (64 to 74 atoms): 79 to 81 s each on 16 vCPUs (AMD EPYC).", "optB88-vdW single point on a slab, with a search for lower electronic states, 2 runs (64 to 74 atoms): 22 to 55 s each on 16 vCPUs (AMD EPYC, Intel Xeon).", "RPBE single point on a slab, with a search for lower electronic states, 2 runs (64 to 74 atoms): 19 to 81 s each on 16 vCPUs (AMD EPYC, Intel Xeon).", "rev-vdW-DF2 force constants of an adsorbate by finite differences in the DFT code, 2 runs (74 atoms): 445 to 601 s each on 16 vCPUs (Intel Xeon)."]}